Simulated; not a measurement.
{"formula": "NiPtSi2", "space_group": "P2_1/m", "property": "dilute substitutional solute", "of": {"solute": "As"}, "method": {"name": "r²SCAN supercell, relaxed in a fixed cell and corrected for its strain", "program": "dft", "known_error": "In pure non-magnetic metals, plain r²SCAN missed 22 measured heats of solution by 0.13 eV on average and up to 0.5, 32 changes of volume by 0.6 Å³ and up to 3.8, with transition metals' the worst, and 18 bindings with a vacancy by 0.07 eV and up to 0.2, and all three heats at saturation were 0.3 to 0.7 eV too high; no compound was checked."}, "notes": ["One atom of As took the place of one of Si or Ni or Pt in a supercell of 64 atoms that repeats every 10.5 Å, and the atoms were relaxed in the fixed cell. Each of four unlike sites was calculated.", "No site between the atoms was calculated. Each relaxation kept its starting symmetry, so a lower form with less would have been missed. Zero-point motion and the entropy of vibrations are left out.", "An element's sites are numbered in the order in which the structure lists them.", "The values leave out spin–orbit coupling."], "values": {"replaces": "Si", "site": ["Si", "2e", 0.1608, 0.25, 0.918], "heat_of_solution_from_its_element_eV": 0.46, "chemical_potential_of_the_replaced_atom_for_that_heat_from_its_element_eV": -0.37, "heat_of_solution_at_saturation_eV": 0.84, "change_of_volume_Å3_per_solute_atom": 3.7}, "structure": {"cell": {"a": 5.298, "b": 3.489, "c": 5.858, "beta": 90.32}, "sites": [["Ni", "2e", 0.0045, 0.25, 0.3078], ["Pt", "2e", 0.5011, 0.25, 0.1994], ["Si", "2e", 0.1608, 0.25, 0.918], ["Si", "2e", 0.7023, 0.25, 0.5812]], "relaxed_in": "r²SCAN", "starting_structure": "an ordered model of a disordered alloy, made by putting other elements into a structure from the Materials Project or the Crystallography Open Database and relaxing it with the learned potential PET-OMat"}, "ground_state": {"method": "r²SCAN", "program": "dft", "energy_above_hull_meV_per_atom": 0, "magnetic_order": "none"}, "notes_on_the_results": {"notes": ["Its heat of solution on Si1 is 0.46 eV, counted from black As (space group Cmce, not its usual form). That is for the growth of the host that favours the solute most, with a chemical potential, counted from the element at 0 K, of −0.37 eV for Si, in equilibrium with solid PtSi from the Materials Project and solid Ni₂Si from the Materials Project. It would be 0.57 eV on Si2, 2.48 eV on Ni and 2.51 eV on Pt, in the growth that favours each. So those differences aren't site preferences. In a growth in which the host is poorest in Si, the As prefers the site of Si1 to that of Ni by 2.32 eV. In a growth in which the host is poorest in Ni, the As prefers the site of Si1 to that of Ni by 1.73 eV. In a growth in which the host is poorest in Pt, the As prefers the site of Si1 to that of Ni by 1.73 eV. At saturation the heat on Si1 is 0.84 eV, with chemical potentials, counted from the elements at 0 K, of −0.38 eV for As and −0.37 eV for Si, in equilibrium with solid PtSi from the Materials Project, solid PtAs₂ from the Materials Project and solid Ni₂Si from the Materials Project. The higher that is, the less dissolves.", "Relaxing moves the nearest atoms: 3 Ni by 0.06 Å outwards on average; 3 Pt by 0.04 Å outwards on average; 2 Si by 0.05 Å outwards on average. By the cell's stress and the host's bulk modulus, each atom of As would swell the crystal by 3.7 Å³, or 27% of a mean atom's volume. No moment was put on the solute."]}, "run_times": {"this_property": ["Choice of a supercell: 3 s on 16 vCPUs (AMD EPYC).", "r²SCAN single point (8 atoms, 1,440 k-points): 24 s on 4 vCPUs (Intel Xeon 6975P-C).", "r²SCAN single point, 10 runs: from 10 s (8 atoms, 1,440 k-points) to 4.5 min (64 atoms, 180 k-points) on 16 vCPUs (AMD EPYC), summing to 25 min.", "r²SCAN relaxation in a fixed cell, 8 runs (64 atoms, 3×3×3 k-mesh): from 63 s (4 steps) to 1.9 min (6 steps) on 16 vCPUs (AMD EPYC), summing to 12 min.", "Together these used 9.8 vCPU-hours.", "Its runs, timed or not, include those on the perfect crystal, but not any shared ones behind its elements' energies and its competing phases."]}}